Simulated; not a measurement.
{"formula": "MnPd5Au2", "space_group": "I4/mmm", "property": "altermagnetism and spin splitting", "method": {"name": "r²SCAN", "program": "dft", "known_error": "Its classing of a given order agreed with a second analysis for all 137 antiferromagnets in our tests, so it is as sure as the calculated order and structure."}, "notes": ["In the calculated order, spins are opposed in half of the Mn–Mn pairs at 5.58 Å and in all at 5.64 Å. The real crystal's pattern can be another.", "The values leave out spin–orbit coupling.", "The remaining notes are on the crystal's structure and ground state.", "r²SCAN can give a metal moments that are too large, or that the real one lacks, and can choose the wrong order."], "values": {"is_altermagnet": false, "largest_spin_moment_within_a_sphere_μB": 4.31}, "structure": {"cell": {"a": 5.639, "c": 7.819}, "sites": [["Mn", "2a", 0, 0, 0], ["Pd", "2b", 0, 0, 0.5], ["Pd", "8f", 0.25, 0.25, 0.25], ["Au", "4c", 0, 0.5, 0]], "relaxed_in": "r²SCAN", "starting_structure": "a calculated one from the Alexandria database"}, "ground_state": {"method": "r²SCAN", "program": "dft", "energy_above_hull_meV_per_atom": 7, "magnetic_order": "antiferromagnetic"}, "notes_on_the_results": {"notes": ["It isn't an altermagnet, since a translation takes one spin's atoms to the other's, which makes the two spins' bands the same at every k-point. None of the orders that were searched is one.", "The remaining notes are on the crystal's structure and ground state.", "The crystal lies 7 meV per atom above another structure of this formula, one built by analogy with a form of Mg₂MnPd₅, in space group Pbam."]}}